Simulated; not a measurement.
{"formula": "Na3OCl", "space_group": "Pm-3m", "property": "point defect", "of": {"defect": "Cl vacancy"}, "method": {"name": "r²SCAN supercell at one k-point, searched from several starting structures in PBEsol, corrected for its size, and set against HSE06's band edges", "program": "VASP 6.6.1, with our DFT code for the band edges and the permittivity, and pydefect 0.10.1 for the correction", "known_error": "Seven anion vacancies' levels were 0.6 eV from measured ones on average; formation energies were 0.5 eV off for Schottky and Frenkel pairs, nearly all in halides, and a like calculation of neutral oxygen vacancies was 0.8 eV off."}, "notes": ["Charges from +1 to −1 were calculated, in a supercell of 50 atoms whose images lie 10.0 Å apart. There, at one mean-value k-point, away from Γ, VASP relaxed five defect structures with PBEsol, and then, with r²SCAN, the best at each charge that the defect held. A relaxation stops, often at its first step in the second functional, once it is predicted to gain under 4 meV more in the first or 8 meV in the second, and that gain is counted. One that runs out of steps may have up to 50 meV left. The size correction (after Kumagai and Oba) uses a static permittivity of 14.5.", "The remaining notes are on the crystal's structure and ground state.", "The gap in r²SCAN is typically 20 to 30% too narrow, by our tests."], "caution": "Some of these results are doubtful; see the notes after them.", "structure": {"cell": {"a": 4.466}, "sites": [["Na", "3c", 0, 0.5, 0.5], ["O", "1b", 0.5, 0.5, 0.5], ["Cl", "1a", 0, 0, 0]], "relaxed_in": "r²SCAN", "starting_structure": "a measured one from the Crystallography Open Database"}, "values": {"host_band_gap_eV": 3.58, "stable_charges": [1, 0, -1], "transition_levels": [{"charges": "+1/0", "above_valence_band_eV": 2.83, "below_conduction_band_eV": 0.75}, {"charges": "0/-1", "above_valence_band_eV": 3.46, "below_conduction_band_eV": 0.12}], "formation_energy_with_fermi_level_at_valence_band_top_eV": {"+1": -2.31, "0": 0.52, "-1": 3.98}, "formation_energy_with_fermi_level_in_mid_gap_eV": -0.52, "growth_for_these_energies": {"favours_the_defect": "most", "chemical_potentials_from_elements_at_0_K_eV": {"Cl": -4.2}, "in_equilibrium_with": ["the phases into which the crystal would decompose, in its place", "elemental Na", "solid NaCl from the Materials Project"]}, "opposite_growth": {"chemical_potentials_from_elements_at_0_K_eV": {"Cl": -2.71}, "in_equilibrium_with": ["the phases into which the crystal would decompose, in its place", "O₂ gas at 1000 K and 1 bar", "solid NaCl from the Materials Project", "solid Na₂O from the Materials Project"], "adds_to_formation_energy_eV": 1.48}, "unpaired_electrons": {"+1": 0, "0": 1, "-1": 0}, "capture_of_a_carrier": {"charge_before": 0, "captures": "hole", "zero_phonon_line_eV": 2.83, "relaxation_energy_eV": 1.06, "mean_phonon_energy_meV": 35, "huang_rhys_factor": 29.9, "classical_barrier_to_nonradiative_capture_eV": 0.75, "emission_peak_if_radiative_eV": 1.77, "emission_width_at_300_K_eV": 0.59}}, "ground_state": {"method": "r²SCAN", "program": "our DFT code", "energy_above_hull_meV_per_atom": 7, "magnetic_order": "none"}, "notes_on_the_results": {"notes": ["Aligned by the mean electrostatic potential, HSE06's valence-band top lies 0.78 eV below r²SCAN's, and its conduction-band bottom 0.09 eV above r²SCAN's, whose gap is 2.71 eV with the supercell's settings. Unless it is said below, a deep level stays put while those edges move, so its depth changes by that edge's shift.", "At a charge of +1, its 12 nearest Na (at first 3.16 Å away) move about 0.15 Å outwards. At a charge of 0, with one unpaired electron and 58% of the atoms' spin on eight O, its 12 nearest Na (at first 3.16 Å away) move about 0.05 Å outwards. At a charge of −1, its 12 nearest Na (at first 3.16 Å away) move about 0.05 Å inwards.", "These energies put the crystal 7 meV per atom above its competing phases of other formulas, which is within the functional's error, so it is taken as level with them, which narrows the chemical potentials' range or fixes them.", "At a charge of 0 the defect can capture a hole from the valence-band top, which frees 2.83 eV. The atoms then move, by 2.2 amu^½ Å in mass-weighted distance, and give 1.06 eV to phonons, so the emission peaks at 1.77 eV. Of that relaxation, 0.60 eV is the correction for the cell's size, mostly for the ions' polarisation beyond it. The motion and its forces are only those within the cell. By the forces that set off that motion, the phonons' mean energy is 35 meV, and so the Huang–Rhys factor is 30. That makes the band 0.45 eV wide at half its height in the cold, and 0.59 eV at 300 K. The two states' parabolas cross 0.75 eV up, which is the classical barrier to capture without light. Any error in HSE06's gap passes into these energies. Stiff modes rule the phonons' mean energy, so the Huang–Rhys factor is a lower bound. The hole is taken from its band's edge, though by this method it first traps itself in this crystal, by 0.96 eV, which would lower the zero-phonon line by as much. In our tests in GaN, this method's emission peaks were 0.15 to 0.9 eV too low.", "Cl₂ and O₂ are taken as no richer than at 1000 K and 1 bar, and all else is at 0 K. With the Fermi level less than 2.31 eV above the valence-band top its energy is below zero, so it would form until it had pushed the Fermi level back.", "HSE06 often makes so wide a gap too narrow, by a few tenths of an eV or, in the widest, by over 2 eV, so levels may lie further from one edge or both than is given, and one just inside the true gap may be missed. The edges' error also passes into the formation energies of charged states, and of those with a shallow or localised carrier.", "Another form of this crystal is 3 meV per atom lower, so this one may be unstable to a distortion that this supercell can't hold."]}, "run_times": {"this_property": ["Our DFT code, r²SCAN single point, 2 runs (5 atoms): 3 s (500 k-points) and 4 s (5×5×5 k-mesh) on 4 vCPUs (Intel Xeon).", "Our DFT code, HSE06 single point with band energies (5 atoms, 5×5×5 k-mesh, bands at 2 k-points): 6 s on 16 vCPUs (AMD EPYC).", "Our DFT code, r²SCAN single point with band energies (5 atoms, 256 k-points, bands at 4 k-points): 5 s on 4 vCPUs (Intel Xeon).", "Our DFT code, r²SCAN DFPT Γ-point phonons, permittivity and Born charges with their ground state (5 atoms, 256 k-points, further k-points of its own for the field's response): 31 s on 4 vCPUs (AMD EPYC).", "pydefect, finite-size charge corrections, 7 runs: 1 to 4 s each on 4 vCPUs (AMD EPYC), summing to 17 s.", "Its runs, timed or not, include those on the perfect crystal, and any on an element, but not those behind its hull of competing phases."]}}